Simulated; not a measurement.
{"formula": "Sr2Co2O5", "space_group": "Cc", "property": "the elastic constants, and the bulk, shear and Young's moduli", "method": {"name": "small strains, starting from the crystal as relaxed in r²SCAN+D4", "program": "our DFT code", "run_in": "r²SCAN+D4", "as_run": ["Our DFT code strained the relaxed crystal, in r²SCAN+D4."], "in_general": "The cell is strained slightly along each independent direction, its atoms are relaxed, and the elastic constants are read from the stresses, in the ground state's own method and magnetic order. The moduli are Hill's means for a dense polycrystal at 0 K. They say how a perfect crystal gives at first, and nothing of when it yields or breaks. Our DFT code, VASP or ABINIT gives the forces and stresses, and our own scripts fit the constants to them. Outside our DFT code they also relax the atoms, and they correct VASP's stress for its cutoff."}, "notes": ["Our DFT code strained the relaxed crystal, in r²SCAN+D4."], "values": {"bulk_modulus_in_GPa": 110, "shear_modulus_in_GPa": 47, "Young's_modulus_in_GPa": 124}, "structure": {"cell": {"a": 16.579, "b": 5.569, "c": 5.44, "beta": 108.87}, "sites": [["Sr", "4a", 0, 0.2389, 0], ["Sr", "4a", 0.2233, 0.259, 0.2216], ["Co", "4a", 0.1169, 0.2523, 0.6205], ["Co", "4a", 0.3607, 0.1926, 0.8307], ["O", "4a", 0.1052, 0.4824, 0.3686], ["O", "4a", 0.1184, 0.0127, 0.8534], ["O", "4a", 0.2507, 0.2925, 0.7636], ["O", "4a", 0.3605, 0.1107, 0.4919], ["O", "4a", 0.4675, 0.2979, 0.9851]], "relaxed_in": "r²SCAN+D4", "starting_structure": "a measured one from the Crystallography Open Database"}, "notes_on_the_results": {"notes": ["Elastic constants in GPa (atoms relaxed under strains of about 1%, x along a and y in the plane of a and b): C₁₁ = 153, C₁₂ = 91.2, C₁₃ = 74.9, C₂₂ = 169, C₂₃ = 70.5, C₃₃ = 195, C₄₄ = 50.5, C₅₅ = 47.7, C₆₆ = 57.2, C₁₅ = −18.9, C₂₅ = 7.2, C₃₅ = −1.6, C₄₆ = 3.3.", "A polycrystal, by Hill's mean: bulk modulus 110 GPa, shear modulus 47.5 GPa, Young's modulus 124 GPa, Poisson's ratio 0.31.", "A scan of these strained cells with the program dftd4 found no sharp step in D4."]}, "run_times": {"this_calculation": ["Our DFT code, r²SCAN+D4 relaxation in a fixed cell for the elastic constants, 9 runs (18 atoms, 224 k-points, spin-polarised): from 2.0 min (2 steps) to 9.7 min (5 steps) on 16 vCPUs, summing to 45 min.", "Our DFT code, r²SCAN+D4 single point for the elastic constants (18 atoms, 224 k-points, spin-polarised): 39 s on 16 vCPUs (AMD EPYC).", "dftd4, D4 dispersion coefficients under strain (18 atoms): 1 s on 4 vCPUs (Intel Xeon).", "Together these used 12 vCPU-hours."]}}